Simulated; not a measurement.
{"series": "A molecule breaks one of a surface atom's bonds (the etchant: HF; the proton's relay: H₂O; the atom's end groups: (CH₃); the atom's bonds to the solid: 3; the kind of bond: an end group's)", "what_changes": "the surface and its site", "about": "These values are gathered from the members' own records, and the series may have further members that aren't given here. A pair of members is compared in the methods that have both. The methods disagree on it if two put it in opposite orders, each by more than any stated margin, and it's otherwise too close to tell if one is within that margin. Signs are counted likewise. A percentage is null where the mean size is within the margin. Agreement between methods doesn't show that they're right.", "quantities": [{"quantity": "the barrier from the lowest earlier minimum on the surface to the saddle, in eV", "methods_and_checks": ["Plane-wave PAW DFT on slabs in VASP 6.6.1, with no zero-point terms. A learned potential proposed the structures, r²SCAN+rVV10 converged them, and any other method is a single point on those. Where 17 saddles from the same search were set against experiments, mostly for small molecules on silicon and metals, r²SCAN+rVV10's energy from the gas was off by 0.38 eV on average (70% of their mean size), and too low in 16. Against seven measured activation energies of eliminations from silanes, halodisilanes and germanes in the gas, r²SCAN+rVV10 with zero-point terms was off by 0.18 eV on average (8%), and missed our mark on the changes between like reactions (0.28 eV off, or about 100% of their mean size). On those molecules ωB97M-V (7%) and CCSD(T) (5%) met our marks. The highest step of one atom's removal didn't predict the measured activation energies of eight whole etches of Si and SiO₂, and missed our mark. Three of those, all by halogens or their atoms, had a stage for which no path to a stable product was found, and the other five were off by 0.8 eV on average (about 80%). These checks, and any counts of repeated searches, are from calculations in our DFT code, another code. The quickest 26 of 28 steps that were searched afresh in both codes had the same sort of outcome, though in one a search found only a part of the path. Their r²SCAN+rVV10 barriers and other energies differed by a mean 0.018 eV (under 2%), and by at most 0.05 eV but for two reaction energies (0.13 and 0.28 eV), whose searches probably found different products. The other 2 weren't compared. RPBE has no dispersion term, so can put a state that dispersion binds, as it does a large adsorbed molecule, far too high. The methods' agreement is therefore also counted without it. A value “on a cluster” is a hybrid's on the slab, corrected to the named method on a cluster that is cut from it, and so isn't independent of that hybrid's."], "members": [{"member": "amorphous SiO₂ with 4.1 Si–CH₃ per nm²; site 3; (*O)₃Si(CH₃); bond to CH₃", "note": "Its own record lists a doubt. Its layer is crowded, and the value includes that strain or its relief. A proton is held on the way by the surface's own O, so the surface helps this path as a base or a relay would. ", "r²SCAN+rVV10": 2.06, "CCSD(T) on a cluster": 2.27, "HSE06-D3(BJ)": 2.12, "rev-vdW-DF2": 1.99, "RPBE": 1.75, "ωB97M-V on a cluster": 2.15}, {"member": "α-cristobalite SiO₂(101) with 4.9 Si–CH₃ per nm²; site 1; (*O)₃Si(CH₃); bond to CH₃", "r²SCAN+rVV10": 1.94, "CCSD(T) on a cluster": 2.31, "HSE06-D3(BJ)": 2.18, "rev-vdW-DF2": 1.99, "RPBE": 2.42, "ωB97M-V on a cluster": 2.17}, {"member": "α-cristobalite SiO₂(101) with 4.9 single silanols per nm²; site 1; (*O)₃Si(CH₃); bond to CH₃", "note": "Its own record lists a doubt.", "r²SCAN+rVV10": 2.09, "CCSD(T) on a cluster": 2.37, "HSE06-D3(BJ)": 2.27, "rev-vdW-DF2": 2.12, "RPBE": 2.47, "ωB97M-V on a cluster": 2.23}, {"member": "β-Si₃N₄(0001) with 6.0 NH₂ and 6.0 NH per nm²; site 1; (*N)₂(*NH)Si(CH₃); bond to CH₃", "note": "Its own record lists a doubt. In its adsorbed complex a proton is shared or has passed to a base.", "r²SCAN+rVV10": 2.06, "CCSD(T) on a cluster": 2.42, "HSE06-D3(BJ)": 2.18, "rev-vdW-DF2": 2.0, "RPBE": 2.12, "ωB97M-V on a cluster": 2.28}], "agreement": {"margin": 0.03, "all methods but CCSD(T) on a cluster and RPBE and ωB97M-V on a cluster": {"on_each_member's_sign": {"agree": 4, "disagree": 0}, "on_each_pair's_order": {"agree": 1, "disagree": 1, "too_close_to_tell": 4}}, "all methods": {"on_each_member's_sign": {"agree": 4, "disagree": 0}, "on_each_pair's_order": {"agree": 1, "disagree": 3, "too_close_to_tell": 2}}, "HSE06-D3(BJ) against r²SCAN+rVV10": {"on_each_member's_sign": {"agree": 4, "disagree": 0}, "on_each_pair's_order": {"agree": 1, "disagree": 1, "too_close_to_tell": 4}, "mean_difference": 0.15, "mean_absolute_difference_as_percent_of_the_mean_size": 7.4, "mean_absolute_difference_in_changes_between_members_as_percent_of_their_mean_size": 133.3}, "rev-vdW-DF2 against r²SCAN+rVV10": {"on_each_member's_sign": {"agree": 4, "disagree": 0}, "on_each_pair's_order": {"agree": 1, "disagree": 0, "too_close_to_tell": 5}, "mean_difference": -0.0125, "mean_absolute_difference_as_percent_of_the_mean_size": 2.6, "mean_absolute_difference_in_changes_between_members_as_percent_of_their_mean_size": 100.0}, "CCSD(T) on a cluster against r²SCAN+rVV10": {"on_each_member's_sign": {"agree": 4, "disagree": 0}, "on_each_pair's_order": {"agree": 2, "disagree": 1, "too_close_to_tell": 3}, "mean_difference": 0.305, "mean_absolute_difference_as_percent_of_the_mean_size": 15.0, "mean_absolute_difference_in_changes_between_members_as_percent_of_their_mean_size": 124.4}, "RPBE against r²SCAN+rVV10": {"on_each_member's_sign": {"agree": 4, "disagree": 0}, "on_each_pair's_order": {"agree": 1, "disagree": 2, "too_close_to_tell": 3}, "mean_difference": 0.153, "mean_absolute_difference_as_percent_of_the_mean_size": 15.1, "mean_absolute_difference_in_changes_between_members_as_percent_of_their_mean_size": 597.8}, "ωB97M-V on a cluster against r²SCAN+rVV10": {"on_each_member's_sign": {"agree": 4, "disagree": 0}, "on_each_pair's_order": {"agree": 2, "disagree": 0, "too_close_to_tell": 4}, "mean_difference": 0.17, "mean_absolute_difference_as_percent_of_the_mean_size": 8.3, "mean_absolute_difference_in_changes_between_members_as_percent_of_their_mean_size": 111.1}}}, {"quantity": "the largest rise on the whole way from the reactants to the products, any desorption included, in eV", "methods_and_checks": ["Plane-wave PAW DFT on slabs in VASP 6.6.1, with no zero-point terms. A learned potential proposed the structures, r²SCAN+rVV10 converged them, and any other method is a single point on those. Where 17 saddles from the same search were set against experiments, mostly for small molecules on silicon and metals, r²SCAN+rVV10's energy from the gas was off by 0.38 eV on average (70% of their mean size), and too low in 16. Against seven measured activation energies of eliminations from silanes, halodisilanes and germanes in the gas, r²SCAN+rVV10 with zero-point terms was off by 0.18 eV on average (8%), and missed our mark on the changes between like reactions (0.28 eV off, or about 100% of their mean size). On those molecules ωB97M-V (7%) and CCSD(T) (5%) met our marks. The highest step of one atom's removal didn't predict the measured activation energies of eight whole etches of Si and SiO₂, and missed our mark. Three of those, all by halogens or their atoms, had a stage for which no path to a stable product was found, and the other five were off by 0.8 eV on average (about 80%). These checks, and any counts of repeated searches, are from calculations in our DFT code, another code. The quickest 26 of 28 steps that were searched afresh in both codes had the same sort of outcome, though in one a search found only a part of the path. Their r²SCAN+rVV10 barriers and other energies differed by a mean 0.018 eV (under 2%), and by at most 0.05 eV but for two reaction energies (0.13 and 0.28 eV), whose searches probably found different products. The other 2 weren't compared. RPBE has no dispersion term, so can put a state that dispersion binds, as it does a large adsorbed molecule, far too high. The methods' agreement is therefore also counted without it. A value “on a cluster” is a hybrid's on the slab, corrected to the named method on a cluster that is cut from it, and so isn't independent of that hybrid's."], "members": [{"member": "amorphous SiO₂ with 4.1 Si–CH₃ per nm²; site 3; (*O)₃Si(CH₃); bond to CH₃", "note": "Its own record lists a doubt. Its layer is crowded, and the value includes that strain or its relief. A proton is held on the way by the surface's own O, so the surface helps this path as a base or a relay would. ", "r²SCAN+rVV10": 2.06, "CCSD(T) on a cluster": 2.27, "HSE06-D3(BJ)": 2.12, "rev-vdW-DF2": 1.99, "RPBE": 1.75, "ωB97M-V on a cluster": 2.15}, {"member": "α-cristobalite SiO₂(101) with 4.9 Si–CH₃ per nm²; site 1; (*O)₃Si(CH₃); bond to CH₃", "r²SCAN+rVV10": 1.94, "CCSD(T) on a cluster": 2.31, "HSE06-D3(BJ)": 2.18, "rev-vdW-DF2": 1.99, "RPBE": 2.42, "ωB97M-V on a cluster": 2.17}, {"member": "α-cristobalite SiO₂(101) with 4.9 single silanols per nm²; site 1; (*O)₃Si(CH₃); bond to CH₃", "note": "Its own record lists a doubt.", "r²SCAN+rVV10": 2.09, "CCSD(T) on a cluster": 2.37, "HSE06-D3(BJ)": 2.27, "rev-vdW-DF2": 2.12, "RPBE": 2.47, "ωB97M-V on a cluster": 2.23}, {"member": "β-Si₃N₄(0001) with 6.0 NH₂ and 6.0 NH per nm²; site 1; (*N)₂(*NH)Si(CH₃); bond to CH₃", "note": "Its own record lists a doubt. In its adsorbed complex a proton is shared or has passed to a base.", "r²SCAN+rVV10": 2.06, "CCSD(T) on a cluster": 2.42, "HSE06-D3(BJ)": 2.18, "rev-vdW-DF2": 2.0, "RPBE": 2.12, "ωB97M-V on a cluster": 2.28}], "agreement": {"margin": 0.03, "all methods but CCSD(T) on a cluster and RPBE and ωB97M-V on a cluster": {"on_each_member's_sign": {"agree": 4, "disagree": 0}, "on_each_pair's_order": {"agree": 1, "disagree": 1, "too_close_to_tell": 4}}, "all methods": {"on_each_member's_sign": {"agree": 4, "disagree": 0}, "on_each_pair's_order": {"agree": 1, "disagree": 3, "too_close_to_tell": 2}}, "HSE06-D3(BJ) against r²SCAN+rVV10": {"on_each_member's_sign": {"agree": 4, "disagree": 0}, "on_each_pair's_order": {"agree": 1, "disagree": 1, "too_close_to_tell": 4}, "mean_difference": 0.15, "mean_absolute_difference_as_percent_of_the_mean_size": 7.4, "mean_absolute_difference_in_changes_between_members_as_percent_of_their_mean_size": 133.3}, "rev-vdW-DF2 against r²SCAN+rVV10": {"on_each_member's_sign": {"agree": 4, "disagree": 0}, "on_each_pair's_order": {"agree": 1, "disagree": 0, "too_close_to_tell": 5}, "mean_difference": -0.0125, "mean_absolute_difference_as_percent_of_the_mean_size": 2.6, "mean_absolute_difference_in_changes_between_members_as_percent_of_their_mean_size": 100.0}, "CCSD(T) on a cluster against r²SCAN+rVV10": {"on_each_member's_sign": {"agree": 4, "disagree": 0}, "on_each_pair's_order": {"agree": 2, "disagree": 1, "too_close_to_tell": 3}, "mean_difference": 0.305, "mean_absolute_difference_as_percent_of_the_mean_size": 15.0, "mean_absolute_difference_in_changes_between_members_as_percent_of_their_mean_size": 124.4}, "RPBE against r²SCAN+rVV10": {"on_each_member's_sign": {"agree": 4, "disagree": 0}, "on_each_pair's_order": {"agree": 1, "disagree": 2, "too_close_to_tell": 3}, "mean_difference": 0.153, "mean_absolute_difference_as_percent_of_the_mean_size": 15.1, "mean_absolute_difference_in_changes_between_members_as_percent_of_their_mean_size": 597.8}, "ωB97M-V on a cluster against r²SCAN+rVV10": {"on_each_member's_sign": {"agree": 4, "disagree": 0}, "on_each_pair's_order": {"agree": 2, "disagree": 0, "too_close_to_tell": 4}, "mean_difference": 0.17, "mean_absolute_difference_as_percent_of_the_mean_size": 8.3, "mean_absolute_difference_in_changes_between_members_as_percent_of_their_mean_size": 111.1}}}, {"quantity": "the saddle's energy from the gas, in eV", "methods_and_checks": ["Plane-wave PAW DFT on slabs in VASP 6.6.1, with no zero-point terms. A learned potential proposed the structures, r²SCAN+rVV10 converged them, and any other method is a single point on those. Where 17 saddles from the same search were set against experiments, mostly for small molecules on silicon and metals, r²SCAN+rVV10's energy from the gas was off by 0.38 eV on average (70% of their mean size), and too low in 16. Against seven measured activation energies of eliminations from silanes, halodisilanes and germanes in the gas, r²SCAN+rVV10 with zero-point terms was off by 0.18 eV on average (8%), and missed our mark on the changes between like reactions (0.28 eV off, or about 100% of their mean size). On those molecules ωB97M-V (7%) and CCSD(T) (5%) met our marks. The highest step of one atom's removal didn't predict the measured activation energies of eight whole etches of Si and SiO₂, and missed our mark. Three of those, all by halogens or their atoms, had a stage for which no path to a stable product was found, and the other five were off by 0.8 eV on average (about 80%). These checks, and any counts of repeated searches, are from calculations in our DFT code, another code. The quickest 26 of 28 steps that were searched afresh in both codes had the same sort of outcome, though in one a search found only a part of the path. Their r²SCAN+rVV10 barriers and other energies differed by a mean 0.018 eV (under 2%), and by at most 0.05 eV but for two reaction energies (0.13 and 0.28 eV), whose searches probably found different products. The other 2 weren't compared. RPBE has no dispersion term, so can put a state that dispersion binds, as it does a large adsorbed molecule, far too high. The methods' agreement is therefore also counted without it. A value “on a cluster” is a hybrid's on the slab, corrected to the named method on a cluster that is cut from it, and so isn't independent of that hybrid's."], "members": [{"member": "amorphous SiO₂ with 4.1 Si–CH₃ per nm²; site 3; (*O)₃Si(CH₃); bond to CH₃", "note": "Its own record lists a doubt. Its layer is crowded, and the value includes that strain or its relief. A proton is held on the way by the surface's own O, so the surface helps this path as a base or a relay would. ", "r²SCAN+rVV10": 0.94, "CCSD(T) on a cluster": 1.43, "HSE06-D3(BJ)": 1.22, "rev-vdW-DF2": 1.02, "RPBE": 1.78, "ωB97M-V on a cluster": 1.26}, {"member": "α-cristobalite SiO₂(101) with 4.9 Si–CH₃ per nm²; site 1; (*O)₃Si(CH₃); bond to CH₃", "r²SCAN+rVV10": 1.02, "CCSD(T) on a cluster": 1.55, "HSE06-D3(BJ)": 1.32, "rev-vdW-DF2": 1.12, "RPBE": 2.05, "ωB97M-V on a cluster": 1.36}, {"member": "α-cristobalite SiO₂(101) with 4.9 single silanols per nm²; site 1; (*O)₃Si(CH₃); bond to CH₃", "note": "Its own record lists a doubt.", "r²SCAN+rVV10": 0.67, "CCSD(T) on a cluster": 1.17, "HSE06-D3(BJ)": 0.94, "rev-vdW-DF2": 0.8, "RPBE": 1.7, "ωB97M-V on a cluster": 0.97}, {"member": "β-Si₃N₄(0001) with 6.0 NH₂ and 6.0 NH per nm²; site 1; (*N)₂(*NH)Si(CH₃); bond to CH₃", "note": "Its own record lists a doubt. In its adsorbed complex a proton is shared or has passed to a base.", "r²SCAN+rVV10": 0.61, "CCSD(T) on a cluster": 1.31, "HSE06-D3(BJ)": 0.9, "rev-vdW-DF2": 0.67, "RPBE": 1.48, "ωB97M-V on a cluster": 1.08}], "agreement": {"margin": 0.03, "all methods but CCSD(T) on a cluster and RPBE and ωB97M-V on a cluster": {"on_each_member's_sign": {"agree": 4, "disagree": 0}, "on_each_pair's_order": {"agree": 6, "disagree": 0}}, "all methods": {"on_each_member's_sign": {"agree": 4, "disagree": 0}, "on_each_pair's_order": {"agree": 5, "disagree": 1}}, "HSE06-D3(BJ) against r²SCAN+rVV10": {"on_each_member's_sign": {"agree": 4, "disagree": 0}, "on_each_pair's_order": {"agree": 6, "disagree": 0}, "mean_difference": 0.285, "mean_absolute_difference_as_percent_of_the_mean_size": 35.2, "mean_absolute_difference_in_changes_between_members_as_percent_of_their_mean_size": 6.7}, "rev-vdW-DF2 against r²SCAN+rVV10": {"on_each_member's_sign": {"agree": 4, "disagree": 0}, "on_each_pair's_order": {"agree": 6, "disagree": 0}, "mean_difference": 0.0925, "mean_absolute_difference_as_percent_of_the_mean_size": 11.4, "mean_absolute_difference_in_changes_between_members_as_percent_of_their_mean_size": 15.3}, "CCSD(T) on a cluster against r²SCAN+rVV10": {"on_each_member's_sign": {"agree": 4, "disagree": 0}, "on_each_pair's_order": {"agree": 5, "disagree": 1}, "mean_difference": 0.555, "mean_absolute_difference_as_percent_of_the_mean_size": 68.5, "mean_absolute_difference_in_changes_between_members_as_percent_of_their_mean_size": 44.0}, "RPBE against r²SCAN+rVV10": {"on_each_member's_sign": {"agree": 4, "disagree": 0}, "on_each_pair's_order": {"agree": 6, "disagree": 0}, "mean_difference": 0.942, "mean_absolute_difference_as_percent_of_the_mean_size": 116.4, "mean_absolute_difference_in_changes_between_members_as_percent_of_their_mean_size": 48.7}, "ωB97M-V on a cluster against r²SCAN+rVV10": {"on_each_member's_sign": {"agree": 4, "disagree": 0}, "on_each_pair's_order": {"agree": 5, "disagree": 1}, "mean_difference": 0.358, "mean_absolute_difference_as_percent_of_the_mean_size": 44.1, "mean_absolute_difference_in_changes_between_members_as_percent_of_their_mean_size": 35.3}}}, {"quantity": "the adsorption energy, in eV", "methods_and_checks": ["Plane-wave PAW DFT on slabs in VASP 6.6.1, with no zero-point terms. A learned potential proposed the structures, r²SCAN+rVV10 converged them, and any other method is a single point on those. Where 17 saddles from the same search were set against experiments, mostly for small molecules on silicon and metals, r²SCAN+rVV10's energy from the gas was off by 0.38 eV on average (70% of their mean size), and too low in 16. Against seven measured activation energies of eliminations from silanes, halodisilanes and germanes in the gas, r²SCAN+rVV10 with zero-point terms was off by 0.18 eV on average (8%), and missed our mark on the changes between like reactions (0.28 eV off, or about 100% of their mean size). On those molecules ωB97M-V (7%) and CCSD(T) (5%) met our marks. The highest step of one atom's removal didn't predict the measured activation energies of eight whole etches of Si and SiO₂, and missed our mark. Three of those, all by halogens or their atoms, had a stage for which no path to a stable product was found, and the other five were off by 0.8 eV on average (about 80%). These checks, and any counts of repeated searches, are from calculations in our DFT code, another code. The quickest 26 of 28 steps that were searched afresh in both codes had the same sort of outcome, though in one a search found only a part of the path. Their r²SCAN+rVV10 barriers and other energies differed by a mean 0.018 eV (under 2%), and by at most 0.05 eV but for two reaction energies (0.13 and 0.28 eV), whose searches probably found different products. The other 2 weren't compared. RPBE has no dispersion term, so can put a state that dispersion binds, as it does a large adsorbed molecule, far too high. The methods' agreement is therefore also counted without it. A value “on a cluster” is a hybrid's on the slab, corrected to the named method on a cluster that is cut from it, and so isn't independent of that hybrid's."], "members": [{"member": "amorphous SiO₂ with 4.1 Si–CH₃ per nm²; site 3; (*O)₃Si(CH₃); bond to CH₃", "note": "Its own record lists a doubt. Its layer is crowded, and the value includes that strain or its relief.", "r²SCAN+rVV10": -1.12, "CCSD(T) on a cluster": -0.84, "HSE06-D3(BJ)": -0.9, "rev-vdW-DF2": -0.96, "RPBE": 0.02, "ωB97M-V on a cluster": -0.89}, {"member": "α-cristobalite SiO₂(101) with 4.9 Si–CH₃ per nm²; site 1; (*O)₃Si(CH₃); bond to CH₃", "r²SCAN+rVV10": -0.92, "CCSD(T) on a cluster": -0.76, "HSE06-D3(BJ)": -0.85, "rev-vdW-DF2": -0.86, "RPBE": -0.37, "ωB97M-V on a cluster": -0.81}, {"member": "α-cristobalite SiO₂(101) with 4.9 single silanols per nm²; site 1; (*O)₃Si(CH₃); bond to CH₃", "note": "Its own record lists a doubt.", "r²SCAN+rVV10": -1.42, "CCSD(T) on a cluster": -1.2, "HSE06-D3(BJ)": -1.33, "rev-vdW-DF2": -1.32, "RPBE": -0.77, "ωB97M-V on a cluster": -1.26}, {"member": "β-Si₃N₄(0001) with 6.0 NH₂ and 6.0 NH per nm²; site 1; (*N)₂(*NH)Si(CH₃); bond to CH₃", "note": "Its own record lists a doubt. In its adsorbed complex a proton is shared or has passed to a base.", "r²SCAN+rVV10": -1.45, "CCSD(T) on a cluster": -1.1, "HSE06-D3(BJ)": -1.28, "rev-vdW-DF2": -1.34, "RPBE": -0.64, "ωB97M-V on a cluster": -1.2}], "agreement": {"margin": 0.03, "all methods but CCSD(T) on a cluster and RPBE and ωB97M-V on a cluster": {"on_each_member's_sign": {"agree": 4, "disagree": 0}, "on_each_pair's_order": {"agree": 5, "disagree": 0, "too_close_to_tell": 1}}, "all methods": {"on_each_member's_sign": {"agree": 3, "disagree": 0, "too_close_to_tell": 1}, "on_each_pair's_order": {"agree": 4, "disagree": 1, "too_close_to_tell": 1}}, "HSE06-D3(BJ) against r²SCAN+rVV10": {"on_each_member's_sign": {"agree": 4, "disagree": 0}, "on_each_pair's_order": {"agree": 5, "disagree": 0, "too_close_to_tell": 1}, "mean_difference": 0.137, "mean_absolute_difference_as_percent_of_the_mean_size": 11.2, "mean_absolute_difference_in_changes_between_members_as_percent_of_their_mean_size": 28.0}, "rev-vdW-DF2 against r²SCAN+rVV10": {"on_each_member's_sign": {"agree": 4, "disagree": 0}, "on_each_pair's_order": {"agree": 5, "disagree": 0, "too_close_to_tell": 1}, "mean_difference": 0.107, "mean_absolute_difference_as_percent_of_the_mean_size": 8.8, "mean_absolute_difference_in_changes_between_members_as_percent_of_their_mean_size": 16.4}, "CCSD(T) on a cluster against r²SCAN+rVV10": {"on_each_member's_sign": {"agree": 4, "disagree": 0}, "on_each_pair's_order": {"agree": 5, "disagree": 0, "too_close_to_tell": 1}, "mean_difference": 0.253, "mean_absolute_difference_as_percent_of_the_mean_size": 20.6, "mean_absolute_difference_in_changes_between_members_as_percent_of_their_mean_size": 33.3}, "RPBE against r²SCAN+rVV10": {"on_each_member's_sign": {"agree": 3, "disagree": 0, "too_close_to_tell": 1}, "on_each_pair's_order": {"agree": 4, "disagree": 1, "too_close_to_tell": 1}, "mean_difference": 0.787, "mean_absolute_difference_as_percent_of_the_mean_size": 64.2, "mean_absolute_difference_in_changes_between_members_as_percent_of_their_mean_size": 102.1}, "ωB97M-V on a cluster against r²SCAN+rVV10": {"on_each_member's_sign": {"agree": 4, "disagree": 0}, "on_each_pair's_order": {"agree": 5, "disagree": 0, "too_close_to_tell": 1}, "mean_difference": 0.188, "mean_absolute_difference_as_percent_of_the_mean_size": 15.3, "mean_absolute_difference_in_changes_between_members_as_percent_of_their_mean_size": 25.9}}}, {"quantity": "the reaction energy, in eV", "methods_and_checks": ["Plane-wave PAW DFT on slabs in VASP 6.6.1, with no zero-point terms. A learned potential proposed the structures, r²SCAN+rVV10 converged them, and any other method is a single point on those. Where 17 saddles from the same search were set against experiments, mostly for small molecules on silicon and metals, r²SCAN+rVV10's energy from the gas was off by 0.38 eV on average (70% of their mean size), and too low in 16. Against seven measured activation energies of eliminations from silanes, halodisilanes and germanes in the gas, r²SCAN+rVV10 with zero-point terms was off by 0.18 eV on average (8%), and missed our mark on the changes between like reactions (0.28 eV off, or about 100% of their mean size). On those molecules ωB97M-V (7%) and CCSD(T) (5%) met our marks. The highest step of one atom's removal didn't predict the measured activation energies of eight whole etches of Si and SiO₂, and missed our mark. Three of those, all by halogens or their atoms, had a stage for which no path to a stable product was found, and the other five were off by 0.8 eV on average (about 80%). These checks, and any counts of repeated searches, are from calculations in our DFT code, another code. The quickest 26 of 28 steps that were searched afresh in both codes had the same sort of outcome, though in one a search found only a part of the path. Their r²SCAN+rVV10 barriers and other energies differed by a mean 0.018 eV (under 2%), and by at most 0.05 eV but for two reaction energies (0.13 and 0.28 eV), whose searches probably found different products. The other 2 weren't compared. RPBE has no dispersion term, so can put a state that dispersion binds, as it does a large adsorbed molecule, far too high. The methods' agreement is therefore also counted without it. A value “on a cluster” is a hybrid's on the slab, corrected to the named method on a cluster that is cut from it, and so isn't independent of that hybrid's."], "members": [{"member": "amorphous SiO₂ with 4.1 Si–CH₃ per nm²; site 3; (*O)₃Si(CH₃); bond to CH₃", "note": "Its own record lists a doubt. Its layer is crowded, and the value includes that strain or its relief.", "r²SCAN+rVV10": -1.71, "CCSD(T) on a cluster": -1.67, "HSE06-D3(BJ)": -1.55, "rev-vdW-DF2": -1.55, "RPBE": -1.69, "ωB97M-V on a cluster": -1.62}, {"member": "α-cristobalite SiO₂(101) with 4.9 Si–CH₃ per nm²; site 1; (*O)₃Si(CH₃); bond to CH₃", "r²SCAN+rVV10": -1.66, "CCSD(T) on a cluster": -1.61, "HSE06-D3(BJ)": -1.5, "rev-vdW-DF2": -1.51, "RPBE": -1.64, "ωB97M-V on a cluster": -1.57}, {"member": "α-cristobalite SiO₂(101) with 4.9 single silanols per nm²; site 1; (*O)₃Si(CH₃); bond to CH₃", "note": "Its own record lists a doubt. It's to the lowest product found. The path's own is -1.41 eV in r²SCAN+rVV10.", "r²SCAN+rVV10": -1.51, "HSE06-D3(BJ)": -1.36, "rev-vdW-DF2": -1.37, "RPBE": -1.49}, {"member": "β-Si₃N₄(0001) with 6.0 NH₂ and 6.0 NH per nm²; site 1; (*N)₂(*NH)Si(CH₃); bond to CH₃", "note": "Its own record lists a doubt. In its adsorbed complex a proton is shared or has passed to a base.", "r²SCAN+rVV10": -1.86, "CCSD(T) on a cluster": -1.76, "HSE06-D3(BJ)": -1.67, "rev-vdW-DF2": -1.7, "RPBE": -1.93, "ωB97M-V on a cluster": -1.75}], "agreement": {"margin": 0.03, "all methods but CCSD(T) on a cluster and RPBE and ωB97M-V on a cluster": {"on_each_member's_sign": {"agree": 4, "disagree": 0}, "on_each_pair's_order": {"agree": 6, "disagree": 0}}, "all methods": {"on_each_member's_sign": {"agree": 4, "disagree": 0}, "on_each_pair's_order": {"agree": 6, "disagree": 0}}, "HSE06-D3(BJ) against r²SCAN+rVV10": {"on_each_member's_sign": {"agree": 4, "disagree": 0}, "on_each_pair's_order": {"agree": 6, "disagree": 0}, "mean_difference": 0.165, "mean_absolute_difference_as_percent_of_the_mean_size": 9.8, "mean_absolute_difference_in_changes_between_members_as_percent_of_their_mean_size": 10.9}, "rev-vdW-DF2 against r²SCAN+rVV10": {"on_each_member's_sign": {"agree": 4, "disagree": 0}, "on_each_pair's_order": {"agree": 6, "disagree": 0}, "mean_difference": 0.152, "mean_absolute_difference_as_percent_of_the_mean_size": 9.1, "mean_absolute_difference_in_changes_between_members_as_percent_of_their_mean_size": 6.4}, "RPBE against r²SCAN+rVV10": {"on_each_member's_sign": {"agree": 4, "disagree": 0}, "on_each_pair's_order": {"agree": 6, "disagree": 0}, "mean_difference": -0.0025, "mean_absolute_difference_as_percent_of_the_mean_size": 1.9, "mean_absolute_difference_in_changes_between_members_as_percent_of_their_mean_size": 24.5}, "CCSD(T) on a cluster against r²SCAN+rVV10": {"on_each_member's_sign": {"agree": 3, "disagree": 0}, "on_each_pair's_order": {"agree": 3, "disagree": 0}, "mean_difference": 0.0633, "mean_absolute_difference_as_percent_of_the_mean_size": 3.6, "mean_absolute_difference_in_changes_between_members_as_percent_of_their_mean_size": 30.0}, "ωB97M-V on a cluster against r²SCAN+rVV10": {"on_each_member's_sign": {"agree": 3, "disagree": 0}, "on_each_pair's_order": {"agree": 3, "disagree": 0}, "mean_difference": 0.0967, "mean_absolute_difference_as_percent_of_the_mean_size": 5.5, "mean_absolute_difference_in_changes_between_members_as_percent_of_their_mean_size": 10.0}}}]}